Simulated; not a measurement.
{"formula": "Ba2Pd6AgSb", "space_group": "C2/m", "property": "plasma frequency and Fermi velocity", "method": {"name": "r²SCAN", "program": "The DFT code and BoltzTraP2 26.3.1", "known_error": "In our tests on 28 metals, its plasma frequencies missed the measured ones by 13% in the median and were mostly too high, most of all in the magnets Fe and FeSn, at 1.7 and 2.6 times the measured."}, "notes": ["BoltzTraP2 interpolated the bands from 694 irreducible k-points. The sums over the Fermi surface are at 300 K, without spin–orbit coupling. The plasma frequency is Drude's, unscreened. All electrons are taken to have one mean free path λ, which isn't calculated. Correlations that make electrons heavier are left out."], "structure": {"cell": {"a": 12.656, "b": 5.62, "c": 8.962, "beta": 132.97}, "sites": [["Ba", "4i", 0.2642, 0, 0.805], ["Pd", "4i", 0.2481, 0, 0.4043], ["Pd", "8j", 0.0153, 0.2403, 0.2775], ["Ag", "2a", 0, 0, 0], ["Sb", "2d", 0, 0.5, 0.5]], "relaxed_in": "r²SCAN", "starting_structure": "a calculated one from the Alexandria database"}, "values": {"plasma_frequency_eV": 2.55, "rms_fermi_velocity_1e5_m_per_s": 3.99, "resistivity_times_mean_free_path_1e-16_ohm_m2": 32.0, "lowest_plasma_frequency_eV": 1.88, "highest_plasma_frequency_eV": 2.88, "resistivity_times_mean_free_path_along_best_axis_1e-16_ohm_m2": 26.7, "resistivity_times_mean_free_path_along_worst_axis_1e-16_ohm_m2": 50.3}, "ground_state": {"method": "r²SCAN", "program": "dft", "energy_above_hull_meV_per_atom": 72, "magnetic_order": "none"}, "notes_on_the_results": {"notes": ["The plasma frequency is 2.88 eV along b, 2.77 at 18° from c and 1.88 at 18° from the normal to the bc plane, with a root mean square of 2.55. On their own k-mesh, these sums have 0.37 states per eV and atom at the Fermi level.", "The resistivity times λ is 26.7 × 10⁻¹⁶ Ω m² along b, 27.5 at 18° from c and 50.3 at 18° from the normal to the bc plane, with a harmonic mean of 32.0."]}, "run_times": {"this_property": ["r²SCAN single point with band energies, 5 runs (10 atoms, 240 k-points): from 14 s (bands at 94 k-points) to 35 s (bands at 694 k-points) on 16 vCPUs (AMD EPYC), summing to 2.0 min.", "BoltzTraP2, band interpolation and Boltzmann transport, 3 runs (10 atoms, 4 bands): from 2 s (94 irreducible k-points) to 3 s (694 irreducible k-points) on 4 vCPUs (AMD EPYC), summing to 8 s.", "Together these used 33 vCPU-minutes."]}}